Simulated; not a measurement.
{"step": "CNC(CH2)NC* → CH2CNC* + CN*", "face": "CoSi(100)", "about": "Part of a network of reactions for the thermal atomic layer deposition of CoSi on itself. The slab was cut from the crystal at rev-vdW-DF2's lattice (a = 4.419 Å), and is 7.5 Å thick, with its lowest 50% of atoms held and Co and Si outermost. In rev-vdW-DF2 it had the lowest surface energy, by only 1 to 3%, of 29 endings of 6 low-index faces that aren't polar, each in its smallest cell, at chemical potentials midway between those of the film's equilibria with its two neighbouring solids. In rev-vdW-DF2's tests of this slab with Cl, CO and an adatom, a finer k-mesh than the energies' moved an energy of adsorption by up to 0.008 eV (0.5%), a wider cell (where the site was the same) by 0.005 eV (0.3%), and more held layers by 0.01 eV (0.7%), where the percentages are of those energies' mean size. The clean slab has no moment in rev-vdW-DF2, but r²SCAN+rVV10 has a magnetic state that is 20 meV an atom lower, which isn't used.", "method": "Plane-wave PAW DFT in our DFT code. rev-vdW-DF2 made the structures and vibrations, from starts that learned potentials proposed, and r²SCAN+rVV10, optB88-vdW and RPBE are single points on those structures. optB88-vdW is close kin to rev-vdW-DF2, so their agreement shows little, and RPBE has no dispersion, so it binds large fragments too weakly. A star marks what is adsorbed. Each fragment is alone in its cell on a clean face, where a film that grows is crowded and rough. Energies are electronic, with no zero-point energy unless they say so. The slab is Co48Si48, with its lowest 48 atoms held, in a cell of 1.17 nm² by 22.5 Å, with a dipole correction. Its k-mesh is 2×2 shifted for structures and 3×3 for energies, which are extrapolated from a Gaussian smearing of 0.2 eV. Each energy had a search for lower electronic states. rev-vdW-DF2's also tested for a magnet, and the other methods have spin only where it found one. Wavenumbers are with the slab held still, so by the reduced mass the stretch of a bond to one of its atoms is too low, by up to about half where that atom is much the lighter. Reactants and products are each at their lowest found, and apart, from runs that aren't among those timed here. Atoms count as bonded within 1.22 times the sum of their covalent radii plus 0.1 Å, and hollows of different stacking aren't told apart.", "search": "The learned potential PET-MAD began 18 scans and 40 guesses with the bonds half made, and refined the lowest, which it also tried at 24 other places. Another learned potential climbed from 32 copies of the lowest tops. DFT tried 3 of the lowest paths, and a lower one may exist. Moves between sites and conformers are taken to be faster than the step. One calculator jumped between all these structures, which is the likely cause of any warning on its trajectory's energy.", "known_errors": ["Against 15 barriers of small molecules on Ru, Rh, Ir and NiAl, derived from measurements (three are those of functionals that match molecular beams, one of them RPBE), the mean absolute error was 0.41 eV (46% of the mean size) in rev-vdW-DF2, 0.50 (55%) in r²SCAN+rVV10, 0.35 (39%) in optB88-vdW and 0.16 (18%) in RPBE. On average rev-vdW-DF2 put the 7 from the gas 0.56 eV (77%) too low, the 5 splittings on the surface 0.29 eV (31%) too low and the 3 recombinations 0.28 eV (22%) too high. In rev-vdW-DF2, 29 differences between them of over 0.2 eV (0.87 on average) were 58% off, and 86% had the right sign. So rev-vdW-DF2 missed our pass mark (0.2 eV and 25%, with differences under 50% off and 85% right in sign). RPBE met it. Trends between faces are barely tested. No measured case had a halogen, a precursor or a large ligand, or was on Mo or a silicide.", "A random 162 steps were searched again on PET-MAD alone, about three times as hard and from another seed. In rev-vdW-DF2 its top was over 0.1 eV lower (about 14% of a typical barrier) in 24, and that much higher in 11. Only 10 of the lower ones were converged saddles that lead to the products, and those were at most 0.5 eV lower.", "As a test of the program alone, VASP made r²SCAN+rVV10 single points on the same structures for 1099 steps of smaller fragments without spin. Its barriers differed from our DFT code's by a mean 0.004 eV (0.6% of their mean size), and by at most 0.03."], "outcome": "The top is a saddle that was converged on DFT's forces, with a negative curvature along its mode. DFT relaxations from its two sides gave the structures before and after it. Those could stop at 0.05 eV/Å, so either may be a shelf and no true minimum.", "top_above_the_reactants_eV": {"rev-vdW-DF2": 1.08, "r²SCAN+rVV10": 1.11, "optB88-vdW": 1.15, "RPBE": 1.5, "range": "0.42 eV, 35% of their mean size (0.07 eV without RPBE)"}, "reaction_energy_eV": {"rev-vdW-DF2": -0.13, "r²SCAN+rVV10": -0.3, "optB88-vdW": -0.1, "RPBE": 0.25, "range": "0.55 eV, 282% of their mean size (0.20 eV without RPBE)", "signs": "differ, but only by RPBE's"}, "rates": {"about": "By transition-state theory, at kT/h over the highest in free energy of the top and the two sides, with no tunnelling, diffusion or count of equivalent paths. Where two fragments meet, a constant is per site, and is to be multiplied by both coverages. The adsorbate's atoms vibrate harmonically on a rigid slab, with imaginary modes and those under 50 cm⁻¹ raised to that, which understates the entropy of what is loosely bound.", "°C": [200, 300, 400], "forward": {"rev-vdW-DF2_zero_point_change_to_the_top_eV": -0.1, "rev-vdW-DF2_prefactor_over_the_top_at_300_°C_per_s": "1.1e+12", "log10_rate_constant_per_s": {"rev-vdW-DF2": [1.6, 3.4, 4.8], "r²SCAN+rVV10": [1.3, 3.2, 4.5], "optB88-vdW": [0.9, 2.9, 4.3], "RPBE": [-2.9, -0.2, 1.6], "range": [4.5, 3.6, 3.2], "range_without_RPBE": [0.7, 0.5, 0.5]}}, "backward": {"rev-vdW-DF2_zero_point_change_to_the_top_eV": -0.04, "rev-vdW-DF2_prefactor_over_the_top_at_300_°C_per_s": "9.0e+12", "log10_rate_constant_per_s": {"rev-vdW-DF2": [0.4, 2.6, 4.2], "r²SCAN+rVV10": [-1.7, 0.9, 2.7], "optB88-vdW": [0.0, 2.3, 3.9], "RPBE": [0.0, 2.3, 3.9], "range": [2.1, 1.7, 1.5], "range_without_RPBE": [2.1, 1.7, 1.5]}}}, "in_rev-vdW-DF2": {"apart": {"CNC(CH2)NC*": "C to 1 Co (×2)", "CN*": "C to 1 Co and 1 Si; N to 1 Si", "CH2CNC*": "C to 1 Co (×2); C to 1 Co and 1 Si"}, "along_the_path": {"before": {"eV_against_the_top_on_the_structures_mesh": -0.58, "parting_N2–C3_Å": 1.4, "bonded": "C to 1 Co and 1 Si; C to 1 Co (×2)"}, "top": {"eV_against_the_top_on_the_structures_mesh": 0.0, "parting_N2–C3_Å": 2.01, "bonded": "C to 1 Co and 1 Si; C to 1 Co (×3)"}, "after": {"eV_against_the_top_on_the_structures_mesh": -0.38, "parting_N2–C3_Å": 3.2, "bonded": "C to 1 Co and 1 Si; C to 1 Co (×3)"}}, "at_the_top": {"bonds_to_the_slab_Å": {"C1–Co(s)": [1.84], "C1–Si(s)": [2.16], "C3–Co(s)": [1.99], "C4–Co(s)": [2.07], "C8–Co(s)": [1.77]}, "own_bonds_Å": {"C1–N2": 1.21, "C3–C4": 1.4, "C4–H5": 1.09, "C4–H6": 1.09, "C3–N7": 1.36, "N7–C8": 1.23}, "bader_charge_e": -1.11, "bader_charges_e": {"C1": 0.39, "N2": -1.14, "C3": 0.35, "C4": -0.07, "H5": 0.07, "H6": 0.06, "N7": -1.32, "C8": 0.55}, "work_function_eV": {"clean": 4.79, "with_it": 5.1}, "d_band_centre_of_the_bonded_atoms_when_clean_eV": -1.05, "largest_move_of_a_slab_atom_Å": 0.23, "wavenumbers_cm-1": "304i 119 136 190 274 293 345 363 388 404 440 453 476 537 666 868 882 983 1349 1433 1667 1791 3017 3105", "structure_Å": "C1 0.00 0.00 1.61; N2 0.41 -0.85 2.37; C3 1.61 -2.37 1.84; C4 2.91 -1.97 2.17; H5 3.11 -0.92 2.37; H6 3.56 -2.68 2.69; N7 0.88 -3.47 2.15; C8 0.27 -4.31 1.50; Si(s) 0.54 -1.20 -0.10; Co(s) -0.43 0.93 0.08; Co(s) 2.63 -2.22 0.13; Co(s) -0.34 -5.21 0.11"}}, "run_times": ["a search for a fragment's poses with the learned potential PET-MAD (104 atoms): 848 s on 16 vCPUs (AMD EPYC).", "a search for a step's saddles with the learned potential PET-MAD (104 atoms): 693 s on 16 vCPUs (AMD EPYC).", "rev-vdW-DF2 search for a saddle and its ends in our DFT code, with the learned potential PET-MAD choosing the steps (104 atoms): 775 s on 16 vCPUs (AMD EPYC).", "rev-vdW-DF2 relaxation of a slab in our DFT code (96 atoms): 26 s on 16 vCPUs (AMD EPYC).", "rev-vdW-DF2 single point on a slab in our DFT code, with a search for lower electronic states, 3 runs (96 to 104 atoms): 20 to 710 s each on 16 vCPUs (AMD EPYC, Intel Xeon).", "r²SCAN+rVV10 single point on a slab in our DFT code, with a search for lower electronic states, 2 runs (96 to 104 atoms): 140 to 153 s each on 16 vCPUs (AMD EPYC).", "optB88-vdW single point on a slab in our DFT code, with a search for lower electronic states, 2 runs (96 to 104 atoms): 38 to 62 s each on 16 vCPUs (AMD EPYC).", "RPBE single point on a slab in our DFT code, with a search for lower electronic states, 2 runs (96 to 104 atoms): 33 to 46 s each on 16 vCPUs (AMD EPYC).", "searches for saddles and their ends with a learned potential, and not DFT (104 atoms): 26 s on one shared H100.", "rev-vdW-DF2 force constants of an adsorbate by finite differences in our DFT code, 2 runs (104 atoms): 453 to 561 s each on 16 vCPUs (AMD EPYC, Intel Xeon)."]}